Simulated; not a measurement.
{"formula": "Ta2CSb2", "space_group": "R-3m", "property": "orbital make-up of the electronic states", "method": {"name": "r²SCAN+rVV10, with Löwdin's projections of the states", "program": "our DFT code", "known_error": "In our tests on 61 crystals, our DFT code and VASP agreed within 0.05 eV on a centre and 1 point on a share nine times in ten, but another choice of orbitals often changes a share by 10 to 60% of itself, and typically moves a centre by 0.1 eV, or by 0.3 for an early metal's d and 0.7 for a metal's p."}, "notes": ["Our DFT code projects the states on free atoms' orbitals, made orthogonal by Löwdin's method, and our own script averages over energy, so counts and shares are approximate.", "A shell's centre is the mean energy of the middle 80% of its filled states, over all its element's atoms, and its marks are the means around their 10% and 90% points. Its count includes its share of the bonds, so a formally empty shell has one too.", "Energies are from the Fermi level, and states are counted down to −17 eV. A shell may have gaps between its marks, so its centre is a mean and needn't be a level. Weight in a distant band can pull a mark far out, and the centre too.", "Densities of states are of both spins, and are converged to about 5%, except beside narrow peaks and in dips. Those at the Fermi level are averaged over about 0.1 eV, so beside a steep edge they take in its tail.", "The rest of the states lies in shells that aren't named, such as most elements' outer s, or in no orbital, as between the atoms. Most metals' empty p shells aren't projected on, so their neighbours' counts and shares take in part of that weight.", "These states are calculated without spin–orbit coupling, which would split Sb 5p and Ta 5d."], "structure": {"cell": {"a": 3.238, "c": 32.384}, "sites": [["Ta", "6c", 0, 0, 0.3686], ["C", "3a", 0, 0, 0], ["Sb", "6c", 0, 0, 0.2268]], "relaxed_in": "r²SCAN+rVV10", "starting_structure": "a calculated one, made by putting other elements into a structure from the Materials Project or the Crystallography Open Database and relaxing it with the learned potential PET-OMat"}, "values": {"filled_shells": {"Ta 5d": {"electrons_per_atom": 4.0, "centre_eV": -3.55, "lower_mark_eV": null, "upper_mark_eV": -0.5}, "C 2p": {"electrons_per_atom": 3.3, "centre_eV": -5.23, "lower_mark_eV": -6.8, "upper_mark_eV": -3.4}, "Sb 5s": {"electrons_per_atom": 1.8, "centre_eV": -9.0, "lower_mark_eV": -11.8, "upper_mark_eV": -2.7}, "Sb 5p": {"electrons_per_atom": 3.2, "centre_eV": -3.25, "lower_mark_eV": -7.6, "upper_mark_eV": -0.9}}, "states_at_the_fermi_level_per_eV_per_atom": 0.42, "mean_states_per_eV_per_atom_in_ranges_from_the_fermi_level": {"−1.5 to 0 eV": 0.4, "−0.3 to 0 eV": 0.48, "0 to 0.3 eV": 0.36, "0 to 1.5 eV": 0.46}, "shares_at_the_fermi_level_percent": {"Ta 5d": 59, "Sb 5p": 32, "C 2p": 3, "Sb 5s": 2, "the rest": 3}, "states_at_the_fermi_level_per_eV_per_atom_of_its_element": {"Ta 5d": 0.63, "C 2p": 0.07, "Sb 5s": 0.018, "Sb 5p": 0.34}}, "ground_state": {"method": "r²SCAN+rVV10", "program": "our DFT code", "energy_above_hull_meV_per_atom": 91, "magnetic_order": "none"}, "notes_on_the_results": {"notes": ["Part of Ta 5d lies far down, among the s bands, which pull its lower mark down to −8.9 eV, so that isn't given as a value.", "Within 1.5 eV of the Fermi level the density of states, per eV and atom and averaged over about 0.1 eV, is highest (0.63) at −0.40 eV. Within 1.5 eV of the Fermi level it is lowest (0.27) at −1.20 eV."]}, "run_times": {"this_property": ["Our DFT code, r²SCAN+rVV10 single point with density of states (5 atoms, 13×13×13 k-mesh, 23×23×23 k-mesh for the density of states): 34 s on 16 vCPUs (Intel Xeon)."]}}